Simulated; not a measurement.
{"formula": "Cd7ZnTe8", "space_group": "F-43m", "property": "point defect", "of": {"defect": "Cd on Zn's site"}, "method": {"name": "DD-RSH-CAM supercell at one k-point, with the atoms held where r²SCAN+rVV10 left them after a search in PBEsol, and corrected for its size", "program": "VASP 6.6.1, with our DFT code for the band gap and the permittivities, and pydefect 0.10.1 for the correction", "known_error": "This sort of defect wasn't checked systematically, but donors' levels deeper than 0.1 eV were 0.4 eV from measured ones on average, and anion vacancies' 0.2 eV."}, "notes": ["Charges from +2 to −2 were calculated, in a supercell of 64 atoms whose images lie 12.9 Å apart. There, at one mean-value k-point, away from Γ, VASP relaxed 13 defect structures with PBEsol, and then, with r²SCAN+rVV10, the best at each charge that the defect held. A relaxation stops, often at its first step in the second functional, once it is predicted to gain under 4 meV more in the first or 8 meV in the second, and that gain is counted. One that runs out of steps may have up to 50 meV left. The size correction (after Kumagai and Oba) uses a static permittivity of 10.5.", "An electron that might trap itself beside it wasn't sought. Only the nearest neighbours are listed, so longer bonds may be left out.", "The remaining notes are on the crystal's structure and ground state.", "Without spin–orbit coupling, a narrow gap in r²SCAN+rVV10 of a compound of Sb, Te, Hg or Tl can be too wide as well as too narrow.", "With spin–orbit coupling a gap in r²SCAN+rVV10 is usually too narrow, so it needn't be nearer the real one than the gap without."], "caution": "The crystal's structure or ground state is in some doubt; see the notes after the results.", "values": {"host_band_gap_eV": 2.01, "stable_charges": [0], "transition_levels": []}, "structure": {"cell": {"a": 12.924}, "sites": [["Cd", "4a", 0, 0, 0], ["Cd", "24g", 0.0015, 0.25, 0.25], ["Zn", "4b", 0.5, 0.5, 0.5], ["Te", "16e", 0.3804, 0.3804, 0.3804], ["Te", "16e", 0.8749, 0.8749, 0.8749]], "relaxed_in": "r²SCAN+rVV10", "starting_structure": "an ordered model of a disordered alloy, made by putting other elements into a structure from the Materials Project or the Crystallography Open Database and relaxing it with the learned potential PET-OMat"}, "ground_state": {"method": "r²SCAN+rVV10", "program": "our DFT code", "energy_above_hull_meV_per_atom": 7, "magnetic_order": "none"}, "notes_on_the_results": {"notes": ["VASP then ran DD-RSH-CAM on one of the defect's structures and on the perfect cell, with the atoms held. Those are the states that were stable in r²SCAN or might become so, and the hybrid hasn't tested any other charge. The valence-band top is the perfect cell's highest level, moved by r²SCAN's step from its k-point to the true top, and the gap of 2.0 eV is DD-RSH-CAM's by our DFT code. These values leave out spin–orbit coupling, which narrows the ground state's gap by 0.26 eV. DD-RSH-CAM's share of exact exchange falls from 100% at short range to 13% at long range, which is the inverse of the crystal's electronic permittivity, and is half way between at 0.4 Å.", "The defect is neutral at every Fermi level, with no level found in the gap. No positive state was found to be stable in the gap. No negative state was found to be stable in the gap.", "Counting from the valence-band top, the study from r²SCAN+rVV10's energies, in HSE06's gap of 1.6 eV, has no level in the gap.", "At a charge of 0, it has 4 Te at 2.82 Å, where Zn had 4 Te at 2.68 Å.", "The remaining notes are on the crystal's structure and ground state.", "The ground state's band edges weren't searched for again with spin–orbit coupling, so its gap with that may be too wide."]}, "run_times": {"this_property": ["Our DFT code, r²SCAN DFPT permittivity and Born charges with their ground state (16 atoms, 4×4×4 k-mesh, 4×4×4 k-mesh for the density and further k-points of its own for the field's response): 60 s on 16 vCPUs (AMD EPYC).", "Our DFT code, RPA@r²SCAN dielectric matrix at one q-point with its ground state (16 atoms, 1 k-point, 2,251 empty bands, 100 eV screening cutoff): 69 s on 16 vCPUs (AMD EPYC).", "Our DFT code, DD-RSH-CAM single point (16 atoms, 3×3×3 k-mesh): 85 s on 16 vCPUs (AMD EPYC).", "Our DFT code, r²SCAN single point, 2 runs (16 atoms): 9 s (16 k-points) and 15 s (4×4×4 k-mesh) on 4 vCPUs (AMD EPYC).", "Our DFT code, r²SCAN single point with band energies, 3 runs (16 atoms): from 8 s (16 k-points, bands at 2 k-points) to 26 s (16 k-points, bands at 22 k-points) on 4 vCPUs (AMD EPYC), summing to 53 s.", "Our DFT code, HSE06 single point (16 atoms, 3×3×3 k-mesh): 67 s on 16 vCPUs (AMD EPYC).", "Our DFT code, r²SCAN DFPT Γ-point phonons, permittivity and Born charges with their ground state (16 atoms, 4×4×4 k-mesh, 4×4×4 k-mesh for the density and further k-points of its own for the field's response): 3.0 min on 16 vCPUs (AMD EPYC).", "pydefect, finite-size charge corrections, 12 runs: 2 to 3 s each on 4 vCPUs (AMD EPYC), summing to 25 s.", "Its runs, timed or not, include those on the perfect crystal, and the semilocal search for the defect's structures."]}}